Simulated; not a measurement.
{"material": "Hf0.5Zr0.5O2 with Gd on 12.5% of the cation sites and Nb on 12.5% of the cation sites, stress-free", "wanted": "its permittivity, stiffness and piezoelectric constants", "series": ["Hf0.5Zr0.5O2 with 4 X on cation sites and 4 Nb on cation sites, in a cell of 32 formula units, stress-free: the element X changes", "Hf0.5Zr0.5O2 with n Gd on cation sites and n Nb on cation sites, in a cell of 32 formula units, stress-free: the number n changes", "Fluorite oxides with 4 Gd on cation sites and 4 Nb on cation sites, in a cell of 32 formula units, stress-free: the host changes"], "method": "Plane-wave PAW DFT in our DFT code, at 0 K, in a neutral periodic cell of 32 formula units, Hf12Zr12Gd4Nb4O64, with a smooth cutoff centred at 570 eV (510 in HSE06). Structures were searched with the learned potential PET-MAD, and relaxed on the forces of r²SCAN+rVV10. The cations are in one fixed quasi-random arrangement. The search for the tetragonal phase leans against forms in which Hf and Zr lose their eighth bond, so such a form can lie lower. The cell's edges are relaxed and its angles held, but for the monoclinic one. The 4f shell of Gd is held in the core. Values in r²SCAN, PBEsol, LDA and HSE06 are each relaxed again in that functional, on its own lattice. Gaps are between the last filled and the first empty level on four k-points that include Γ, after a search for lower electronic states. Optical permittivities and Born charges are by perturbation theory, on k-points that our DFT code refines. The ions' harmonic response, the stiffness and the Berry phases are by finite differences on the k-point (¼, ¼, ¼), and in HSE06 on those four points.", "definitions": "Permittivities are relative and at fixed strain, stiffnesses are at fixed field, and piezoelectric constants are the proper ones. All are those of one domain, with no part from moving walls, hopping defects or a change of phase. Axes 1, 2 and 3 are x, y and z, which lie along or near each cell's a, b and c. In the polar phase a is the long axis, and c points along the polarisation as counted from the fluorite structure. The tetragonal phase has a cell like the fluorite's, and its fourfold axis is that of its largest shift, which is usually a. d33f is along c, with the plane across it clamped. A mean is a third of the trace. The effective polar frequency is that at which one vibration with all the Born charges' strength would give the ions' part of the permittivity. The shifts are means along axis 3, for a field or a strain along it, and linearity is tested only there. Coordinations are Hoppe's effective ones.", "known_errors": ["Mean errors of r²SCAN+rVV10 against measurements at room temperature, with marks that were set beforehand: monoclinic and polar fluorites' static permittivity, 17% on 4 values (mark 25%); bulk yttria-stabilised zirconia's static permittivity, 21% on 4 values (mark 20%) and 44% on 1 change with doping, which misses; doped tetragonal and cubic films' static permittivity, 41% on 6 values (mark 25%), which misses; yttria-stabilised zirconia's optical permittivity, 9% on 1 value (mark 10%).", "For HfO2 and its alloys alone, the sizes were off by these amounts: static permittivity −31 to +145% (8 values).", "For ZrO2 and its alloys alone, the sizes were off by these amounts: static permittivity −11 to +27% (6 values); optical permittivity +9% (1 value).", "Laboratories differ by up to about half on these permittivities. Stiffnesses, piezoelectric constants, strained films and uncompensated vacancies weren't checked against measurements.", "Against denser k-meshes, in one or two doped cells, the semilocal permittivities, stiffnesses and e33 moved by 0.2% at most, and the shears' e by under 2%, but the one k-point splits tetragonal HfO2's two equal principal values by up to 6%.", "In 16 polar cells VASP, along our DFT code's patterns of shifts, differed on average by 2.9% in the ions' part of ε33, 3.7% in e33 and 0.6% in C33.", "In 3 doped hafnias, the standard deviation between two or three quasi-random arrangements was 0 to 2% in the monoclinic phase's mean static permittivity, 1 to 5% in the polar one's, 18 to 39% in the tetragonal one's and 7 to 43% in e33.", "In 5 doped zirconias, the standard deviation between two or three quasi-random arrangements was 0 to 1% in the monoclinic phase's mean static permittivity, 1 to 10% in the polar one's, 2 to 7% in the tetragonal one's and 3 to 32% in e33."], "doubts": ["Some of these results are doubtful; see the notes after them."], "phases": {"polar orthorhombic (Pca2₁)": {"mean_static_permittivity": {"r²SCAN+rVV10": 26.2, "r²SCAN": 27.7, "PBEsol": 27.5, "LDA": 25.4, "HSE06": 27.8}, "static_permittivity_11_22_33": {"r²SCAN+rVV10": [22.0, 28.3, 28.2], "r²SCAN": [22.5, 30.0, 30.5], "PBEsol": [23.4, 30.4, 28.6], "LDA": [22.1, 28.0, 26.1], "HSE06": [21.7, 29.5, 32.3]}, "mean_optical_permittivity": {"r²SCAN+rVV10": 5.03, "r²SCAN": 4.99, "PBEsol": 5.48, "LDA": 5.5, "HSE06": 4.63}, "e33_C_per_m2": {"r²SCAN+rVV10": -2.05, "r²SCAN": -2.05, "PBEsol": -1.85, "LDA": -1.98, "HSE06": -2.39}, "e31_C_per_m2": {"r²SCAN+rVV10": -2.36, "r²SCAN": -3.02, "PBEsol": -2.14, "LDA": -1.6, "HSE06": -3.82}, "e32_C_per_m2": {"r²SCAN+rVV10": -2.08, "r²SCAN": -2.28, "PBEsol": -1.89, "LDA": -1.73, "HSE06": -2.56}, "e15_C_per_m2": {"r²SCAN+rVV10": -0.33, "r²SCAN": -0.44, "PBEsol": -0.32, "LDA": -0.21, "HSE06": -0.56}, "e24_C_per_m2": {"r²SCAN+rVV10": 0.82, "r²SCAN": 0.8, "PBEsol": 0.85, "LDA": 0.86, "HSE06": 0.65}, "d33_pm_per_V": {"r²SCAN+rVV10": -3.6, "r²SCAN": -3.0, "PBEsol": -3.2, "LDA": -4.1, "HSE06": -4.3}, "d31_pm_per_V": {"r²SCAN+rVV10": -5.2, "r²SCAN": -9.4, "PBEsol": -4.7, "LDA": -2.0, "HSE06": -19.1}, "d32_pm_per_V": {"r²SCAN+rVV10": -2.7, "r²SCAN": -2.8, "PBEsol": -2.6, "LDA": -2.4, "HSE06": -2.8}, "d15_pm_per_V": {"r²SCAN+rVV10": -4.0, "r²SCAN": -6.1, "PBEsol": -4.2, "LDA": -2.4, "HSE06": -9.8}, "d24_pm_per_V": {"r²SCAN+rVV10": 9.8, "r²SCAN": 10.1, "PBEsol": 11.0, "LDA": 10.4, "HSE06": 8.7}, "d33f_pm_per_V": {"r²SCAN+rVV10": -5.91, "r²SCAN": -5.89, "PBEsol": -5.46, "LDA": -5.69, "HSE06": -7.12}, "C11_C22_C33_GPa": {"r²SCAN+rVV10": [326, 368, 347], "r²SCAN": [278, 359, 351], "PBEsol": [321, 357, 339], "LDA": [371, 380, 349], "HSE06": [222, 356, 352]}, "C23_C13_C12_GPa": {"r²SCAN+rVV10": [117, 93, 126], "r²SCAN": [113, 76, 102], "PBEsol": [119, 98, 128], "LDA": [128, 118, 155], "HSE06": [106, 49, 75]}, "C44_C55_C66_GPa": {"r²SCAN+rVV10": [84, 80, 119], "r²SCAN": [81, 69, 110], "PBEsol": [78, 75, 114], "LDA": [84, 86, 126], "HSE06": [81, 58, 104]}, "Hill_bulk_and_shear_moduli_GPa": {"r²SCAN+rVV10": [189, 102], "r²SCAN": [171, 95], "PBEsol": [189, 96], "LDA": [211, 104], "HSE06": [141, 89]}, "gap_eV": {"r²SCAN+rVV10": 3.47, "r²SCAN": 3.49, "PBEsol": 3.05, "LDA": 3.05, "HSE06": 4.71}, "lattice_constants_A": {"r²SCAN+rVV10": [5.277, 5.072, 5.097], "r²SCAN": [5.299, 5.085, 5.113], "PBEsol": [5.266, 5.065, 5.088], "LDA": [5.216, 5.026, 5.045], "HSE06": [5.297, 5.078, 5.108]}, "what_explains_them_in_r²SCAN+rVV10": {"volume_per_cation_site_A3": 34.1, "density_g_per_cm3": 8.007, "by_element": {"Gd": {"coordination": 6.7, "bond_A": 2.286, "bader_charge_e": 2.2, "mean_born_charge_e": 4.06, "shift_against_O_pm_per_MV_per_cm": 1.11, "shift_against_O_pm_per_percent_of_strain": -2.13}, "Hf": {"coordination": 6.7, "bond_A": 2.134, "bader_charge_e": 2.73, "mean_born_charge_e": 5.29, "shift_against_O_pm_per_MV_per_cm": 0.92, "shift_against_O_pm_per_percent_of_strain": -1.31}, "Zr": {"coordination": 6.7, "bond_A": 2.146, "bader_charge_e": 2.69, "mean_born_charge_e": 5.39, "shift_against_O_pm_per_MV_per_cm": 0.98, "shift_against_O_pm_per_percent_of_strain": -1.35}, "Nb": {"coordination": 6.2, "bond_A": 2.033, "bader_charge_e": 2.87, "mean_born_charge_e": 6.24, "shift_against_O_pm_per_MV_per_cm": 1.0, "shift_against_O_pm_per_percent_of_strain": -1.5}, "O": {"coordination": 3.3, "bond_A": 2.132, "bader_charge_e": -1.33, "mean_born_charge_e": -2.65}}, "largest_shear_stress_that_the_held_shape_leaves_GPa": 0.3, "anions'_mean_polar_shift_A": 0.285, "effective_polar_frequency_per_cm": 287, "ions'_part_of_the_permittivity_33": {"linear": 23.2, "between fields of ±1 MV/cm": 23.2}, "with_the_ions_clamped": {"e33_C_per_m2": 0.65, "C33_GPa": 425}, "ions'_part_of_e33_C_per_m2": {"linear": -2.7, "between strains of ±0.5%": -2.7}}}, "tetragonal (P4₂/nmc)": {"mean_static_permittivity": {"r²SCAN+rVV10": 36.6, "r²SCAN": 39.2, "PBEsol": 38.6, "LDA": 35.2, "HSE06": 37.3}, "static_permittivity's_principal_values": {"r²SCAN+rVV10": [22.5, 41.5, 45.7], "r²SCAN": [22.3, 45.0, 50.4], "PBEsol": [24.4, 43.8, 47.8], "LDA": [24.6, 38.8, 42.1], "HSE06": [23.0, 42.0, 46.8]}, "mean_optical_permittivity": {"r²SCAN+rVV10": 4.98, "r²SCAN": 4.94, "PBEsol": 5.43, "LDA": 5.46, "HSE06": 4.62}, "Hill_bulk_and_shear_moduli_GPa": {"r²SCAN+rVV10": [198, 59]}, "gap_eV": {"r²SCAN+rVV10": 3.71, "r²SCAN": 3.74, "PBEsol": 3.28, "LDA": 3.25, "HSE06": 4.95}, "lattice_constants_A": {"r²SCAN+rVV10": [5.121, 5.2, 5.109], "r²SCAN": [5.132, 5.226, 5.121], "PBEsol": [5.113, 5.182, 5.1], "LDA": [5.072, 5.122, 5.059], "HSE06": [5.126, 5.207, 5.113]}, "share_of_Hf_and_Zr_with_eight_bonds_of_those_that_vacancies_allow": {"r²SCAN+rVV10": 0.96, "r²SCAN": 0.92, "PBEsol": 0.92, "LDA": 0.96, "HSE06": 0.79}, "what_explains_them_in_r²SCAN+rVV10": {"volume_per_cation_site_A3": 34.01, "density_g_per_cm3": 8.027, "by_element": {"Gd": {"coordination": 7.8, "bond_A": 2.343, "bader_charge_e": 2.23, "mean_born_charge_e": 4.11, "shift_against_O_pm_per_MV_per_cm": 1.51}, "Hf": {"coordination": 6.7, "bond_A": 2.145, "bader_charge_e": 2.74, "mean_born_charge_e": 5.35, "shift_against_O_pm_per_MV_per_cm": 1.67}, "Zr": {"coordination": 6.6, "bond_A": 2.15, "bader_charge_e": 2.7, "mean_born_charge_e": 5.44, "shift_against_O_pm_per_MV_per_cm": 1.51}, "Nb": {"coordination": 4.3, "bond_A": 1.916, "bader_charge_e": 2.83, "mean_born_charge_e": 5.96, "shift_against_O_pm_per_MV_per_cm": 2.02}, "O": {"coordination": 3.1, "bond_A": 2.127, "bader_charge_e": -1.34, "mean_born_charge_e": -2.65}}, "largest_shear_stress_that_the_held_shape_leaves_GPa": 0.4, "anions'_mean_tetragonal_shift_along_a_b_c_A": [0.12, 0.24, 0.08], "effective_polar_frequency_per_cm": 233, "ions'_part_of_the_permittivity_33": {"linear": 39.8, "between fields of ±1 MV/cm": 40.1}}}, "monoclinic (P2₁/c)": {"mean_static_permittivity": {"r²SCAN+rVV10": 20.6, "r²SCAN": 21.0, "PBEsol": 21.4, "LDA": 20.2, "HSE06": 20.2}, "static_permittivity's_principal_values": {"r²SCAN+rVV10": [16.3, 21.8, 23.7], "r²SCAN": [16.8, 22.0, 24.2], "PBEsol": [17.1, 22.4, 24.8], "LDA": [16.1, 21.2, 23.4], "HSE06": [16.5, 20.8, 23.2]}, "mean_optical_permittivity": {"r²SCAN+rVV10": 4.91, "r²SCAN": 4.85, "PBEsol": 5.31, "LDA": 5.33, "HSE06": 4.49}, "Hill_bulk_and_shear_moduli_GPa": {"r²SCAN+rVV10": [151, 89]}, "gap_eV": {"r²SCAN+rVV10": 3.33, "r²SCAN": 3.3, "PBEsol": 2.87, "LDA": 2.9, "HSE06": 4.49}, "lattice_constants_A": {"r²SCAN+rVV10": [5.279, 5.127, 5.247], "r²SCAN": [5.337, 5.158, 5.238], "PBEsol": [5.3, 5.134, 5.227], "LDA": [5.232, 5.085, 5.196], "HSE06": [5.352, 5.165, 5.211]}, "what_explains_them_in_r²SCAN+rVV10": {"angles_deg": [90.0, 90.0, 98.9], "volume_per_cation_site_A3": 35.07, "density_g_per_cm3": 7.785, "by_element": {"Gd": {"coordination": 6.7, "bond_A": 2.275, "bader_charge_e": 2.19, "mean_born_charge_e": 3.99, "shift_against_O_pm_per_MV_per_cm": 0.5}, "Hf": {"coordination": 6.7, "bond_A": 2.132, "bader_charge_e": 2.72, "mean_born_charge_e": 5.26, "shift_against_O_pm_per_MV_per_cm": 0.6}, "Zr": {"coordination": 6.7, "bond_A": 2.142, "bader_charge_e": 2.68, "mean_born_charge_e": 5.31, "shift_against_O_pm_per_MV_per_cm": 0.61}, "Nb": {"coordination": 6.3, "bond_A": 2.042, "bader_charge_e": 2.87, "mean_born_charge_e": 6.25, "shift_against_O_pm_per_MV_per_cm": 0.61}, "O": {"coordination": 3.3, "bond_A": 2.133, "bader_charge_e": -1.33, "mean_born_charge_e": -2.62}}, "largest_shear_stress_that_the_held_shape_leaves_GPa": 0.9, "effective_polar_frequency_per_cm": 329, "ions'_part_of_the_permittivity_33": {"linear": 16.7, "between fields of ±1 MV/cm": 16.7}}}}, "changes": {"from": "Hf0.5Zr0.5O2, stress-free", "the polar phase's mean static permittivity": {"r²SCAN+rVV10": 3.3, "r²SCAN": 4.1, "PBEsol": 3.3, "LDA": 2.7, "HSE06": 5.1, "methods_agree_on_the_sign": "yes"}, "the polar phase's e33, in C/m²": {"r²SCAN+rVV10": -0.53, "r²SCAN": -0.68, "PBEsol": -0.41, "LDA": -0.37, "HSE06": -1.04, "methods_agree_on_the_sign": "yes"}, "the polar phase's d33 with its plane clamped, in pm/V": {"r²SCAN+rVV10": -2.03, "r²SCAN": -2.41, "PBEsol": -1.64, "LDA": -1.53, "HSE06": -3.8, "methods_agree_on_the_sign": "yes"}, "the tetragonal phase's mean static permittivity": {"r²SCAN+rVV10": -23.6, "r²SCAN": -38.1, "PBEsol": -24.8, "LDA": -11.0, "HSE06": -25.6, "methods_agree_on_the_sign": "yes"}, "the monoclinic phase's mean static permittivity": {"r²SCAN+rVV10": 2.1, "r²SCAN": 2.2, "PBEsol": 2.0, "LDA": 1.7, "HSE06": 2.1, "methods_agree_on_the_sign": "yes"}}, "r²SCAN+rVV10_structure_of_the_polar_phase": {"cell_A": [[10.553, 0.0, 0.0], [0.0, 10.143, 0.0], [0.0, 0.0, 10.193]], "fractional_positions": {"Gd": "0.9897 0.9944 0.9962; 0.5108 0.7569 0.7476; 0.4853 0.4953 0.4985; 0.2402 0.2532 0.0042", "Hf": "0.9816 0.9932 0.4985; 0.0121 0.7588 0.2482; 0.9832 0.4939 0.4993; 0.0160 0.2595 0.7457; 0.7329 0.7632 0.4989; 0.7355 0.2576 0.4979; 0.5178 0.7590 0.2507; 0.4859 0.4918 0.0009; 0.5136 0.2587 0.7499; 0.2638 0.9875 0.2515; 0.2356 0.7551 0.0017; 0.2323 0.7631 0.5029", "Zr": "0.0110 0.7565 0.7450; 0.9877 0.4929 0.9992; 0.0165 0.2588 0.2537; 0.7633 0.9921 0.7515; 0.7652 0.9907 0.2503; 0.7366 0.7614 0.0029; 0.7672 0.4921 0.2445; 0.7340 0.2572 0.9986; 0.4823 0.9852 0.0023; 0.4854 0.9938 0.5032; 0.2626 0.9901 0.7501; 0.2332 0.2595 0.5018", "Nb": "0.7681 0.4899 0.7501; 0.5184 0.2554 0.2484; 0.2663 0.4887 0.7552; 0.2657 0.4940 0.2504", "O": "0.8632 0.8462 0.8670; 0.8819 0.8585 0.6217; 0.8672 0.8567 0.3744; 0.8767 0.8482 0.1295; 0.9338 0.5824 0.8106; 0.8139 0.5912 0.5783; 0.9337 0.5923 0.3223; 0.8188 0.5893 0.0669; 0.8598 0.3610 0.8694; 0.8861 0.3587 0.6227; 0.8625 0.3603 0.3757; 0.8869 0.3587 0.1228; 0.9212 0.0998 0.8080; 0.8150 0.0922 0.5629; 0.9309 0.0909 0.3220; 0.8034 0.0916 0.0739; 0.6236 0.8960 0.8802; 0.6355 0.9082 0.6195; 0.6161 0.8967 0.3731; 0.6293 0.8925 0.1277; 0.6922 0.6397 0.8197; 0.5687 0.6801 0.5506; 0.6835 0.6577 0.3172; 0.5681 0.6581 0.0667; 0.6145 0.3955 0.8722; 0.6466 0.3937 0.6300; 0.6125 0.3809 0.3627; 0.6369 0.3915 0.1215; 0.6743 0.1589 0.8239; 0.5642 0.1681 0.5691; 0.6798 0.1601 0.3176; 0.5586 0.1635 0.0809; 0.3603 0.8615 0.8811; 0.3731 0.8640 0.6188; 0.3666 0.8588 0.3735; 0.3855 0.8415 0.1253; 0.4216 0.5811 0.8286; 0.3084 0.5995 0.5923; 0.4241 0.5919 0.3017; 0.3114 0.5811 0.0721; 0.3678 0.3611 0.8676; 0.3751 0.3527 0.6295; 0.3550 0.3583 0.3643; 0.3976 0.3604 0.1332; 0.4271 0.0963 0.8266; 0.3176 0.0939 0.5693; 0.4365 0.1041 0.3201; 0.3197 0.0707 0.0806; 0.1216 0.8751 0.8672; 0.1287 0.8968 0.6211; 0.1135 0.8875 0.3750; 0.1415 0.8828 0.1312; 0.1824 0.6417 0.8217; 0.0642 0.6632 0.5633; 0.1859 0.6490 0.3190; 0.0630 0.6631 0.0665; 0.1155 0.3952 0.8700; 0.1356 0.4009 0.6279; 0.1165 0.3976 0.3790; 0.1365 0.4120 0.1360; 0.1682 0.1481 0.8152; 0.0635 0.1651 0.5659; 0.1833 0.1543 0.3237; 0.0611 0.1723 0.0849"}}, "notes_on_the_results": {"doubts": ["The polar phase's softest strain has a modulus of 79 GPa in r²SCAN+rVV10, 67 GPa in r²SCAN, 74 GPa in PBEsol, 83 GPa in LDA and 48 GPa in HSE06, so the constants d that involve it are uncertain.", "In HSE06 the tetragonal cell has distorted with the cell's own period, and only 79% of the Hf and Zr that could have eight bonds keep them. That can halve its permittivity. The other methods are in a less distorted form."]}, "run_times": ["one phase's search with PET-MAD, and its r²SCAN+rVV10 relaxations in our DFT code, 6 runs (96 atoms): 211 to 408 s each on 8 vCPUs (AMD EPYC).", "r²SCAN+rVV10 relaxations and responses to fields and strains, for 3 phases, in our DFT code (96 atoms): 3,319 s on 16 vCPUs (AMD EPYC).", "the phases relaxed again in r²SCAN, in our DFT code, with steps from PET-MAD (96 atoms): 208 s on 8 vCPUs (AMD EPYC).", "r²SCAN relaxations and responses to fields and strains, for 3 phases, in our DFT code (96 atoms): 4,299 s on 16 vCPUs (Intel Xeon).", "the phases relaxed again in PBEsol, in our DFT code, with steps from PET-MAD (96 atoms): 177 s on 8 vCPUs (AMD EPYC).", "PBEsol relaxations and responses to fields and strains, for 3 phases, in our DFT code (96 atoms): 1,707 s on 16 vCPUs (AMD EPYC).", "the phases relaxed again in LDA, in our DFT code, with steps from PET-MAD (96 atoms): 210 s on 8 vCPUs (AMD EPYC).", "LDA relaxations and responses to fields and strains, for 3 phases, in our DFT code (96 atoms): 1,404 s on 16 vCPUs (AMD EPYC).", "HSE06 relaxations and responses to fields and strains, for 3 phases, in our DFT code (96 atoms): 545 s on one H200."]}